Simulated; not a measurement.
{"material": "amorphous SiO₂/largely crystalline HfO₂ with an oxide layer of 50% Hg and 50% Sn", "family": "dipole layers between amorphous silica and largely crystalline hafnia", "design": {"dopant": "Hg", "codopant": "Sn", "share": 50}, "added_cations_1e14_per_cm2": {"Hg": 3.63, "Sn": 3.63}, "method": "Learned potentials made this structure. NEP89 quenched the two films, and PET-MAD relaxed them, and then, with every mass set to 25 u, melted the middle of the stack at 5000 K, held it at 3200 K for 4.5 ps, cooled it to 1400 K in 9 ps and then to 100 K, and relaxed it. r²SCAN at 500 eV (PAW, Γ point, dipole correction) then relaxed it for up to 12 steps, towards 0.12 eV/Å. Atoms tagged 0 stayed where the potentials put them, and those tagged 2 moved as one body. The undoped stacks' and crystalline oxides' values were calculated beforehand in the DFT code, with the same PAW files. A threshold shift is the vacuum step of a blank, which is the same stack with a layer of HfO₂, less this stack's.", "check_against_measurements": "This method missed its check: for six elements, differences between mean shifts were 0.32 V off, where 0.25 was allowed and predicting no change gives 0.44. That supports a large change's direction, and not its size. The other quantities are unchecked. No measured shift was compared for Hg. No measured shift was compared for Sn.", "limits": "There is no silicon channel, gate metal or fixed charge, and the layer was put at the interface by hand. The potentials have no explicit long-range electrostatics. PET-MAD's energies favour large dipoles more than r²SCAN's do, so it probably exaggerates differences between layers. The slab's free faces can set its gap. The melt's height is fixed by an assumed volume for each oxide, which the added thickness mostly repeats.", "note": "This is one small glass. Its step scatters from glass to glass by 0.6 to 1.2 V, depending on the layer, so only the mean of many is a prediction. A state's shares are as the DFT code divides it among the atoms, and another division would give other shares.", "zero_of_the_shifts": "The blank only adds HfO₂ to HfO₂, which should shift nothing, yet its vacuum step lies 0.26 ± 0.05 V from that of the stack with no layer, for an unknown cause. So the zero of these shifts is unsure by about that much, and those from the blank were mostly more negative than the measured ones.", "threshold_shift_of_all_cells_V": {"mean": -0.387, "standard_error": 0.074, "cells": 104, "mean_from_the_stack_with_no_layer": -0.126}, "r2SCAN": {"vacuum_step_hafnia_less_silica_eV": -1.689, "slab_gap_eV": 2.749, "highest_filled_state_shares": {"Si": 0.0, "O": 0.81, "Hf": 0.04, "Hg": 0.14, "Sn": 0.0}, "lowest_empty_state_shares": {"Si": 0.02, "O": 0.56, "Hf": 0.03, "Hg": 0.22, "Sn": 0.17}, "threshold_shift_V": -0.333, "largest_force_left_eV_per_angstrom": 0.322, "dopants": {"Hg": {"effective_coordination_number": 2.59, "oxygen_bond_angstrom": 2.105, "share_of_its_oxygens_on_Si": 0.33, "share_of_its_oxygens_on_Hf": 0.58}, "Sn": {"effective_coordination_number": 4.89, "oxygen_bond_angstrom": 2.019, "share_of_its_oxygens_on_Si": 0.42, "share_of_its_oxygens_on_Hf": 0.47}}, "Si_O_Si_bridges": 43, "oxygens_on_one_Si": 10, "O_O_bonds": 0}, "structure_from_the_learned_potentials": {"cell_angstrom": [10.5, 10.5, 29.0], "elements": "Si O Si O Si O Si Si O O O Si O Si O O O Si O O O O Si O Si O O O O Si O O O O O O Si Si Si Si Si O O O O O Si O O O O O O O O O Si O O O Si Si O O O Si O Si O O Si Si O O Hf Hf O O Hf O Hf O O O O Hf Hf O Hf O Hf O O Hf O O O O O Hf O Hf O O O O Hf O O O O Hf O O Hf O O Hf Hf O O Hf O Hf Hf O Hf O O O Hf O O O Hf O O O O O O Hf Hf O O O Hg O O O Sn O O O O Hg O Hg Sn Sn O Hg O Sn", "tags": "01010000111111011111110110011001001011101000011110000010000101001101001012122112212112211222111221112121111122121111221112221212122122122212122211111111111111111111", "positions_angstrom": [[3.743, 9.258, 7.182], [5.112, 3.206, 11.06], [0.996, 9.025, 6.341], [2.946, 1.956, 10.607], [5.669, 6.847, 7.348], [3.729, 0.395, 7.396], [1.188, 6.043, 6.021], [9.689, 3.949, 5.79], [6.569, 0.627, 15.543], [3.887, 9.88, 14.636], [7.478, 2.84, 11.925], [8.736, 1.38, 9.272], [1.808, 6.897, 9.785], [1.894, 5.347, 10.274], [6.398, 7.084, 8.773], [2.028, 5.396, 11.911], [5.732, 0.939, 12.585], [8.28, 3.86, 10.97], [0.496, 4.679, 9.765], [8.851, 0.373, 10.575], [5.727, 3.149, 13.799], [2.494, 10.434, 12.314], [3.985, 4.706, 6.143], [7.859, 9.3, 12.599], [2.478, 1.56, 12.137], [5.349, 4.508, 5.217], [6.988, 3.467, 7.05], [8.907, 2.896, 9.827], [1.995, 7.94, 12.611], [10.188, 5.199, 8.456], [9.614, 4.097, 7.417], [9.195, 1.025, 13.258], [8.946, 6.193, 8.74], [3.477, 3.138, 6.381], [2.976, 6.217, 14.279], [4.702, 2.614, 8.463], [5.96, 2.506, 12.251], [7.516, 7.696, 12.328], [3.974, 3.036, 9.914], [4.295, 1.884, 7.078], [0.049, 1.835, 13.767], [2.595, 9.152, 6.033], [4.532, 5.652, 7.393], [8.241, 4.316, 5.084], [0.747, 9.041, 7.951], [3.145, 4.442, 9.741], [1.745, 6.427, 13.141], [8.035, 7.418, 10.815], [9.324, 4.627, 11.902], [8.18, 1.117, 6.046], [0.695, 7.567, 5.674], [9.844, 1.242, 8.056], [0.072, 10.287, 5.852], [0.232, 5.026, 5.204], [1.367, 9.335, 10.338], [2.716, 5.594, 5.618], [6.854, 4.629, 5.899], [5.634, 1.477, 6.266], [7.288, 1.22, 8.457], [10.189, 3.267, 14.365], [9.772, 1.103, 6.404], [9.035, 10.347, 12.14], [5.046, 8.304, 6.846], [3.22, 8.6, 8.575], [7.272, 4.936, 10.244], [7.614, 6.408, 9.639], [6.85, 6.189, 6.409], [1.726, 8.385, 9.12], [0.929, 5.877, 7.632], [10.278, 2.436, 5.606], [1.42, 9.297, 11.93], [7.044, 1.832, 6.961], [6.508, 6.548, 18.655], [2.995, 3.165, 21.903], [2.384, 0.082, 15.906], [1.746, 6.657, 23.489], [5.849, 4.911, 23.913], [4.059, 1.385, 20.246], [2.899, 10.216, 19.67], [0.599, 4.908, 23.916], [1.746, 3.159, 23.489], [4.215, 9.89, 18.17], [8.244, 3.158, 21.903], [6.72, 3.994, 18.763], [0.414, 6.196, 13.957], [9.658, 8.407, 22.385], [6.996, 3.159, 23.49], [8.161, 6.738, 13.446], [2.835, 3.095, 19.771], [0.602, 8.408, 23.91], [4.408, 8.411, 22.385], [5.523, 10.161, 22.1], [4.416, 5.36, 16.359], [5.09, 4.988, 18.324], [4.107, 5.029, 20.164], [0.601, 1.41, 23.912], [8.243, 6.662, 21.903], [9.422, 1.364, 20.276], [1.899, 8.481, 16.277], [5.527, 8.394, 18.635], [3.042, 4.913, 23.861], [8.174, 6.842, 19.82], [0.272, 6.656, 22.1], [1.388, 3.191, 18.282], [4.084, 8.412, 20.282], [1.587, 8.42, 19.304], [8.187, 10.111, 19.752], [9.385, 8.399, 20.289], [0.274, 3.16, 22.099], [2.993, 10.158, 21.902], [7.111, 9.641, 18.028], [9.659, 4.907, 22.386], [9.536, 6.735, 18.27], [4.113, 3.247, 18.28], [0.253, 1.462, 18.648], [0.941, 2.005, 12.388], [8.293, 1.413, 23.861], [1.745, 10.158, 23.486], [0.159, 8.361, 17.648], [9.758, 10.132, 18.359], [6.853, 8.521, 20.173], [9.659, 1.41, 22.385], [5.851, 1.409, 23.915], [6.995, 6.66, 23.488], [8.041, 3.013, 19.763], [3.043, 8.409, 23.86], [2.648, 6.787, 19.843], [3.043, 1.411, 23.854], [6.051, 8.071, 16.249], [8.29, 4.91, 23.858], [4.408, 4.911, 22.386], [9.189, 4.948, 20.172], [8.294, 8.41, 23.861], [8.243, 10.161, 21.904], [0.121, 4.835, 18.528], [5.522, 3.16, 22.101], [2.994, 6.66, 21.903], [5.852, 8.412, 23.912], [9.429, 3.084, 18.306], [0.27, 10.158, 22.099], [3.383, 2.142, 13.339], [4.411, 1.409, 22.384], [6.997, 10.16, 23.49], [5.522, 6.662, 22.098], [9.287, 8.706, 16.154], [1.714, 0.245, 17.789], [4.291, 4.57, 14.081], [0.915, 0.929, 14.879], [7.007, 1.31, 19.467], [1.322, 6.176, 17.445], [7.501, 9.504, 16.09], [3.897, 6.943, 18.211], [5.893, 7.444, 12.281], [1.486, 5.101, 19.964], [10.402, 9.497, 12.375], [7.18, 6.383, 15.874], [8.407, 4.862, 15.591], [5.426, 1.413, 17.879], [4.919, 1.186, 14.424], [2.906, 6.692, 16.357], [1.594, 1.356, 20.09], [4.763, 8.6, 13.384], [3.855, 1.486, 16.098], [9.316, 5.025, 13.836]]}, "structure_after_r2SCAN": {"cell_angstrom": [10.5, 10.5, 29.0], "elements": "Si O Si O Si O Si Si O O O Si O Si O O O Si O O O O Si O Si O O O O Si O O O O O O Si Si Si Si Si O O O O O Si O O O O O O O O O Si O O O Si Si O O O Si O Si O O Si Si O O Hf Hf O O Hf O Hf O O O O Hf Hf O Hf O Hf O O Hf O O O O O Hf O Hf O O O O Hf O O O O Hf O O Hf O O Hf Hf O O Hf O Hf Hf O Hf O O O Hf O O O Hf O O O O O O Hf Hf O O O Hg O O O Sn O O O O Hg O Hg Sn Sn O Hg O Sn", "tags": "01010000111111011111110110011001001011101000011110000010000101001101001012122112212112211222111221112121111122121111221112221212122122122212122211111111111111111111", "positions_angstrom": [[3.743, 9.258, 7.182], [5.022, 3.481, 10.951], [0.996, 9.025, 6.341], [2.806, 2.206, 10.526], [5.669, 6.847, 7.348], [3.729, 0.395, 7.396], [1.188, 6.043, 6.021], [9.689, 3.949, 5.79], [6.356, 1.15, 15.219], [3.696, 10.204, 14.588], [7.378, 2.932, 11.884], [8.722, 1.427, 9.255], [1.665, 7.019, 9.788], [1.864, 5.456, 10.186], [6.398, 7.084, 8.773], [2.034, 5.529, 11.815], [5.437, 1.224, 12.442], [8.265, 3.911, 10.971], [0.478, 4.71, 9.778], [8.774, 0.412, 10.537], [5.564, 3.474, 13.658], [2.312, 10.753, 12.272], [3.985, 4.706, 6.143], [7.774, 9.38, 12.582], [2.275, 1.874, 12.046], [5.349, 4.508, 5.217], [6.988, 3.467, 7.05], [8.901, 2.935, 9.837], [1.912, 8.165, 12.367], [10.188, 5.199, 8.456], [9.614, 4.097, 7.417], [9.053, 1.156, 13.169], [8.946, 6.193, 8.74], [3.477, 3.138, 6.381], [2.935, 6.678, 14.039], [4.702, 2.614, 8.463], [5.824, 2.76, 12.146], [7.405, 7.789, 12.316], [3.908, 3.196, 9.82], [4.295, 1.884, 7.078], [-0.146, 2.038, 13.657], [2.595, 9.152, 6.033], [4.532, 5.652, 7.393], [8.241, 4.316, 5.084], [0.747, 9.041, 7.951], [3.109, 4.611, 9.571], [1.719, 6.672, 12.917], [7.964, 7.47, 10.826], [9.286, 4.699, 11.919], [8.18, 1.117, 6.046], [0.695, 7.567, 5.674], [9.844, 1.242, 8.056], [0.072, 10.287, 5.852], [0.232, 5.026, 5.204], [1.395, 9.586, 10.232], [2.716, 5.594, 5.618], [6.854, 4.629, 5.899], [5.634, 1.477, 6.266], [7.288, 1.22, 8.457], [9.891, 3.408, 14.378], [9.772, 1.103, 6.404], [8.926, 10.44, 12.102], [5.046, 8.304, 6.846], [3.22, 8.6, 8.575], [7.266, 4.98, 10.24], [7.618, 6.439, 9.635], [6.85, 6.189, 6.409], [1.72, 8.492, 9.129], [0.929, 5.877, 7.632], [10.278, 2.436, 5.606], [1.336, 9.566, 11.819], [7.044, 1.832, 6.961], [5.722, 7.102, 18.328], [2.073, 3.747, 21.542], [2.145, 0.374, 15.883], [0.824, 7.239, 23.128], [4.928, 5.494, 23.552], [3.156, 1.918, 19.872], [2.024, 10.778, 19.337], [-0.322, 5.49, 23.555], [0.825, 3.742, 23.128], [3.281, 10.337, 17.729], [7.322, 3.741, 21.542], [5.89, 4.454, 18.354], [0.443, 6.381, 13.837], [8.736, 8.99, 22.024], [6.074, 3.742, 23.129], [8.067, 6.777, 13.413], [1.824, 3.705, 19.384], [-0.32, 8.99, 23.549], [3.487, 8.994, 22.024], [4.602, 10.743, 21.739], [3.804, 5.773, 16.158], [4.285, 5.493, 18.094], [3.238, 5.625, 19.885], [-0.32, 1.992, 23.551], [7.322, 7.245, 21.542], [8.554, 1.913, 19.89], [1.423, 8.905, 15.931], [4.66, 8.893, 18.415], [2.121, 5.495, 23.5], [7.401, 7.417, 19.45], [-0.65, 7.238, 21.739], [0.456, 3.698, 17.783], [3.229, 9.009, 19.936], [0.745, 8.933, 19.044], [7.315, 10.649, 19.393], [8.521, 9.017, 19.963], [-0.648, 3.742, 21.738], [2.071, 10.741, 21.541], [6.213, 10.086, 17.679], [8.737, 5.49, 22.025], [8.827, 7.399, 17.958], [3.143, 3.868, 17.989], [-0.647, 1.956, 18.198], [0.725, 2.307, 12.281], [7.372, 1.995, 23.5], [0.823, 10.74, 23.126], [-0.388, 8.927, 17.249], [8.804, 10.675, 17.908], [5.99, 9.074, 19.895], [8.737, 1.992, 22.024], [4.929, 1.992, 23.554], [6.073, 7.243, 23.127], [7.241, 3.573, 19.41], [2.122, 8.992, 23.499], [1.751, 7.244, 19.483], [2.121, 1.994, 23.494], [5.88, 8.347, 15.62], [7.368, 5.493, 23.497], [3.487, 5.493, 22.025], [8.282, 5.492, 19.72], [7.372, 8.992, 23.5], [7.321, 10.744, 21.543], [-0.826, 5.332, 17.842], [4.601, 3.742, 21.74], [2.072, 7.242, 21.542], [4.93, 8.995, 23.551], [8.505, 3.542, 17.876], [-0.652, 10.741, 21.738], [3.152, 2.531, 13.222], [3.489, 1.992, 22.023], [6.075, 10.742, 23.129], [4.601, 7.244, 21.737], [8.833, 9.201, 15.729], [0.813, 0.571, 17.465], [4.259, 4.989, 14.016], [0.772, 1.188, 14.709], [6.118, 1.857, 19.206], [0.608, 6.764, 17.073], [7.046, 9.973, 15.859], [3.108, 7.433, 17.905], [5.791, 7.586, 12.365], [0.611, 5.589, 19.449], [10.315, 9.628, 12.279], [7.218, 6.829, 15.746], [8.809, 5.504, 15.81], [4.727, 2.021, 17.667], [4.624, 1.537, 14.268], [2.264, 7.06, 16.01], [0.686, 1.917, 19.648], [4.669, 8.875, 13.393], [3.536, 1.957, 15.926], [9.332, 5.232, 13.828]]}, "run_times": ["melt and quench of 2 cells with the learned potential PET-MAD, 64 runs (164 atoms): 2,399 to 5,592 s each on 4 vCPUs (AMD EPYC, Intel Xeon).", "r²SCAN relaxation, 123 runs (164 atoms): 128 to 1,615 s each on 16 vCPUs (AMD EPYC, Intel Xeon).", "HSE06 single point, 4 runs (164 atoms): 412 to 1,012 s each on 16 vCPUs (AMD EPYC, Intel Xeon)."]}